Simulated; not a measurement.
{"formula": "Y4GeTe4", "space_group": "C2/m", "property": "point defect", "of": {"defect": "interstitial Ge"}, "method": {"name": "r²SCAN+rVV10 supercell at one k-point, searched from several starting structures in PBEsol, corrected for its size, and set against HSE06's band edges", "program": "VASP 6.6.1, with our DFT code for the band edges and the permittivity, and pydefect 0.10.1 for the correction", "known_error": "This sort of defect wasn't checked systematically, but donors' levels deeper than 0.1 eV were 0.4 eV from measured ones on average, and anion vacancies' 0.6 eV; formation energies were 0.5 eV off for Schottky and Frenkel pairs, nearly all in halides, and a like calculation of neutral oxygen vacancies was 0.8 eV off; those tests had no host whose gap r²SCAN closes."}, "caution": "Some of these results are doubtful; see the notes after them.", "structure": {"cell": {"a": 14.326, "b": 4.29, "c": 10.53, "beta": 120.02}, "sites": [["Y", "4i", 0.1922, 0, 0.2917], ["Y", "4i", 0.4102, 0, 0.0944], ["Ge", "2a", 0, 0, 0], ["Te", "4i", 0.1945, 0, 0.7979], ["Te", "4i", 0.3987, 0, 0.5952]], "relaxed_in": "r²SCAN+rVV10", "starting_structure": "a guess, made by putting other elements into another crystal's structure, and relaxing or resizing it with learned potentials"}, "values": {"host_band_gap_eV": 0.17, "stable_charges": [2, 1, 0], "further_charges_may_be_stable": true, "transition_levels": [{"charges": "+2/+1", "above_valence_band_eV": 0.14, "below_conduction_band_eV": 0.03, "kind": "shallow donor"}, {"charges": "+1/0", "above_valence_band_eV": 0.17, "below_conduction_band_eV": 0.01, "kind": "shallow donor"}], "formation_energy_with_fermi_level_at_valence_band_top_eV": {"+2": 0.83, "+1": 0.97, "0": 1.14}, "formation_energy_with_fermi_level_in_mid_gap_eV": 1.0, "growth_for_these_energies": {"favours_the_defect": "most", "chemical_potentials_from_elements_at_0_K_eV": {"Ge": 0.0}, "in_equilibrium_with": ["elemental Ge"]}, "opposite_growth": {"chemical_potentials_from_elements_at_0_K_eV": {"Ge": -0.5}, "in_equilibrium_with": ["solid Y₅GeTe₅ from Alexandria"], "adds_to_formation_energy_eV": 0.5}}, "ground_state": {"method": "r²SCAN+rVV10", "program": "our DFT code", "energy_above_hull_meV_per_atom": 0, "magnetic_order": "none"}, "notes_on_the_results": {"notes": ["Charges from +4 to 0 were calculated, in a supercell of 54 atoms whose images lie 11.3 Å apart. There, at one mean-value k-point, away from Γ, VASP relaxed 29 defect structures with PBEsol, and then, with r²SCAN+rVV10, the best at each charge that the defect held. A relaxation stops, often at its first step in the second functional, once it is predicted to gain under 4 meV more in the first or 8 meV in the second, and that gain is counted. One that runs out of steps may have up to 50 meV left. The size correction (after Kumagai and Oba) uses a static permittivity of 17 to 24 by axis, from our DFT code's perturbation theory with r²SCAN. That functional gives this crystal next to no gap, so the permittivity is a rough one, from a coarse k-mesh that avoids the points of high symmetry.", "Aligned by the mean electrostatic potential, HSE06's valence-band top lies 0.13 eV below r²SCAN+rVV10's, and its conduction-band bottom 0.05 eV above r²SCAN+rVV10's, whose gap is 0.00 eV with the supercell's settings. Since its bands meet or nearly do, r²SCAN+rVV10's edges needn't be the same states as HSE06's, so whatever rests on them is rough. Spin–orbit coupling is left out, and may narrow that gap by up to a few tenths of an eV. Unless it is said below, a deep level stays put while those edges move, so its depth changes by that edge's shift.", "The level (+2/+1) is shallow: no deeper state of its electron was found by a search that began in PBEsol, and a hydrogen-like model with a calculated band mass of 0.25 free-electron masses binds it by roughly 0.032 eV. The level (+1/0) is shallow: no deeper state of its electron was found by a search that began in PBEsol, and a hydrogen-like model with a calculated band mass of 0.25 free-electron masses binds it by under 0.01 eV.", "At a charge of +2, it has 6 Te at 2.95 to 3.00 Å.", "No run was made at a negative charge, since the search stops where PBEsol shows no level of the defect's own for more electrons, so such a state isn't ruled out.", "With the Fermi level at the valence-band top, the formation energy is 3.53 eV at a charge of +4. By these runs that charge is never stable, and in a larger cell the defect may not keep it.", "Only its likeliest places were calculated, so a lower one may have been missed. With so narrow a gap in r²SCAN the bands are far from parabolic, so the band mass is rough, and so is a shallow level's depth. Only the nearest neighbours are listed, so longer bonds may be left out.", "The remaining notes are on the crystal's structure and ground state.", "The ground state's bands, in r²SCAN+rVV10, touch or overlap only slightly, and that functional can close a real gap."]}, "run_times": {"this_property": ["Our DFT code, r²SCAN single point (9 atoms, 36 k-points): 16 s on 4 vCPUs (Intel Xeon).", "Our DFT code, r²SCAN single point (9 atoms, 300 k-points): 16 s on 16 vCPUs (Intel Xeon).", "Our DFT code, r²SCAN single point with band energies, 2 runs (9 atoms, 180 k-points): 9 s (bands at 27 k-points) and 21 s (bands at 233 k-points) on 16 vCPUs.", "Our DFT code, r²SCAN single point with band energies (9 atoms, 81 k-points, bands at 4 k-points): 22 s on 4 vCPUs (Intel Xeon).", "Our DFT code, HSE06 single point with band energies, 2 runs (9 atoms, 81 k-points, bands at 5 k-points): 3.5 to 4.8 min each on 16 vCPUs.", "Our DFT code, r²SCAN DFPT permittivity and Born charges with their ground state (9 atoms, 30 k-points): 2.5 min on 16 vCPUs (Intel Xeon).", "Our DFT code, r²SCAN DFPT Γ-point phonons with their ground state (9 atoms, 30 k-points): 4.7 min on 16 vCPUs (AMD EPYC).", "pydefect, finite-size charge corrections, 23 runs: 2 to 3 s each on 4 vCPUs, summing to 52 s.", "Its runs, timed or not, include those on the perfect crystal, and any on an element, but not those behind its hull of competing phases."]}}